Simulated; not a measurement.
{"formula": "LaRuO4F", "space_group": "C2/m", "property": "electric field gradients and quadrupole couplings", "method": {"name": "r²SCAN", "program": "dft", "known_error": "In our tests on 74 crystals, none a known magnet or with a U, 83 quadrupole couplings lay typically 10% from the measured ones, but small ones can be far off, and in four salts with nearly degenerate d orbitals Fe's Mössbauer splittings were mostly 1.6 to 3 times too large."}, "notes": ["The gradients are for atoms at rest. Vzz is the tensor's principal value of largest size. A coupling is the size of eQVzz/h, for the isotope's tabulated quadrupole moment Q (Stone, IAEA, INDC(NDS)-0833, 2021). A site's number counts its element's sites in the structure's order.", "The gradients are those of the magnetic state, whose order, uneven filling of the orbitals or slight distortion can give a site a gradient or an asymmetry that the structure's symmetry forbids. Where it makes a site's atoms differ, the largest is given. An NQR line leaves out the hyperfine field of that order, which would split it.", "The remaining notes are on the crystal's structure and ground state.", "r²SCAN can choose the wrong magnetic order, or give one to a crystal that really has none."], "caution": "Some of these results are doubtful; see the notes after them.", "structure": {"cell": {"a": 9.836, "b": 7.543, "c": 7.105, "beta": 105.62}, "sites": [["La", "4i", 0.2045, 0, 0.1067], ["Ru", "4i", 0.3518, 0, 0.7142], ["O", "4i", 0.2509, 0, 0.4736], ["O", "4i", 0.4676, 0, 0.2591], ["O", "8j", 0.1962, 0.3257, 0.1425], ["F", "4i", 0.0163, 0, 0.8249]], "relaxed_in": "r²SCAN", "starting_structure": "a calculated one from the Alexandria database"}, "values": {"sites": {"La": {"Vzz_1e21_V_per_m2": -5.04, "asymmetry": 0.3, "Vzz_axis": "towards a neighbouring O", "isotope": "139La", "quadrupole_coupling_size_MHz": 25.1, "highest_NQR_line_MHz": 5.33}, "Ru": {"Vzz_1e21_V_per_m2": 1.16, "asymmetry": 0.87, "isotope": "101Ru", "quadrupole_coupling_size_MHz": 13.0, "highest_NQR_line_MHz": 3.5}, "O1": {"Vzz_1e21_V_per_m2": 8.01, "asymmetry": 0.05, "isotope": "17O", "quadrupole_coupling_size_MHz": 4.96, "highest_NQR_line_MHz": 1.49}, "O2": {"Vzz_1e21_V_per_m2": 7.91, "asymmetry": 0.09, "isotope": "17O", "quadrupole_coupling_size_MHz": 4.89, "highest_NQR_line_MHz": 1.47}, "O3": {"Vzz_1e21_V_per_m2": 10.2, "asymmetry": 0.07, "isotope": "17O", "quadrupole_coupling_size_MHz": 6.29, "highest_NQR_line_MHz": 1.89}, "F": {"Vzz_1e21_V_per_m2": 2.02, "asymmetry": 0.65}}}, "ground_state": {"method": "r²SCAN", "program": "dft", "energy_above_hull_meV_per_atom": 94, "magnetic_order": "antiferromagnetic"}, "notes_on_the_results": {"notes": ["Where the asymmetry is near 1, Vzz's sign and axis say little.", "The remaining notes are on the crystal's structure and ground state.", "Without a U, the gap in r²SCAN of a compound with moments on an open d shell can be several times too narrow.", "The ground state leaves out spin–orbit coupling, which is strong on Ru, and can change or remove the moments, and with them the order and any gap."]}, "run_times": {"this_property": ["r²SCAN single point with electric field gradients (28 atoms, 80 k-points, spin-polarised): 29 s on 16 vCPUs (AMD EPYC)."]}}